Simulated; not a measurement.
{"formula": "Li2Cr5(PO4)4", "space_group": "P-1", "property": "Bader charges", "method": {"name": "r²SCAN+U (U = 1 eV on Cr), with Bader's analysis of the density", "program": "our DFT code", "known_error": "In our tests on over 100 crystals, our DFT code's and VASP's mean charges of an element differed by 0.01 e in the median, and by about 0.3 e at most, in perchlorates, where our DFT code's match a calculation with all the electrons."}, "notes": ["A Bader charge is not an oxidation state: in a salt it's usually smaller, and in an alloy it also counts how the atoms share the space.", "Our own script averages the atoms' charges, and gives any maximum of the density on a bond between two like atoms of a non-metal or metalloid to those atoms.", "The remaining notes are on the crystal's structure and ground state.", "In our tests on oxides, the gap in r²SCAN with a U missed measured ones by 0.5 eV on average, and was about as often too wide as too narrow.", "r²SCAN+U can choose the wrong magnetic order, or give one to a crystal that really has none."], "caution": "The crystal's structure or ground state is in some doubt; see the notes after the results.", "values": {"mean_charges_e": {"Li": 0.91, "Cr": 1.53, "P": 3.88, "O": -1.56}, "mean_basin_volumes_Å3": {"Li": 3.6, "Cr": 11.9, "P": 2.8, "O": 15.4}}, "structure": {"cell": {"a": 5.346, "b": 7.975, "c": 8.72, "alpha": 62.96, "beta": 84.32, "gamma": 78.53}, "sites": [["Li", "2i", 0.3442, 0.2517, 0.6892], ["Cr", "1a", 0, 0, 0], ["Cr", "2i", 0.188, 0.778, 0.7846], ["Cr", "2i", 0.2868, 0.4549, 0.2854], ["P", "2i", 0.1235, 0.7841, 0.412], ["P", "2i", 0.3327, 0.3081, 0.9966], ["O", "2i", 0.0171, 0.9664, 0.2459], ["O", "2i", 0.1065, 0.3171, 0.507], ["O", "2i", 0.1761, 0.3347, 0.1454], ["O", "2i", 0.1793, 0.2325, 0.9083], ["O", "2i", 0.3301, 0.6611, 0.3507], ["O", "2i", 0.2445, 0.8377, 0.5288], ["O", "2i", 0.3851, 0.5068, 0.8551], ["O", "2i", 0.4108, 0.822, 0.939]], "relaxed_in": "r²SCAN+U (U = 1 eV on Cr)", "starting_structure": "a calculated one from the Materials Project"}, "ground_state": {"method": "r²SCAN+U", "program": "our DFT code", "energy_above_hull_meV_per_atom": 63, "magnetic_order": "antiferromagnetic"}, "notes_on_the_results": {"notes": ["The remaining notes are on the crystal's structure and ground state.", "The crystal's relaxation moved far from the starting structure."]}, "run_times": {"this_property": ["Our DFT code, r²SCAN+U single point with Bader charges (54 atoms, 70 k-points, spin-polarised): 2.6 min on 16 vCPUs (Intel Xeon)."]}}